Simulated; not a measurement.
{"formula": "Ba4GeSiS8", "space_group": "Pmc2_1", "property": "second-order optical susceptibility", "method": {"name": "r²SCAN perturbation theory to third order, for the electrons at low frequency with the ions held, on the structure from r²SCAN+rVV10", "program": "The DFT code, with our own scripts for the figures over directions", "known_error": "In our tests on 17 crystals with gaps over 1.5 eV in r²SCAN, a main entry was typically 15% from the one measured with infrared light and at worst 3 times it, in NaNO₂, and small entries were far rougher."}, "notes": ["The response has local fields but no excitons, and keeps r²SCAN's own gap, which is about 2.9 eV on its k-mesh, though a mesh can miss the band edges.", "d is half of χ⁽²⁾, in Voigt's notation with x, y and z along a, b and c. Symmetry, and Kleinman's at low frequency, gives the entries that aren't listed, and all change sign in the inverted crystal.", "A powder's d is Kurtz and Perry's root mean square over orientations, which ignores phase matching. The largest d is a size, without its sign.", "Miller's ratio is the powder's d over the cube of the mean linear susceptibility.", "The remaining notes are on the crystal's structure and ground state.", "The gap in r²SCAN+rVV10 is typically 20 to 30% too narrow, by our tests."], "values": {"powder_d_pm_per_V": 0.71, "largest_d_with_pump_and_harmonic_polarised_alike_pm_per_V": 1.07, "light_polarised_for_that_d": "at θ = 42° from z and φ = 0° from x", "d_pm_per_V": {"d33": -0.87, "d32": 0.73, "d31": -0.72}, "refractive_indices_for_light_polarised": {"along a": 2.237, "along b": 2.152, "along c": 2.222}, "miller_ratio_pm_per_V": 0.012}, "structure": {"cell": {"a": 6.797, "b": 12.151, "c": 8.944}, "sites": [["Ba", "2a", 0, 0.0796, 0], ["Ba", "2a", 0, 0.3285, 0.3545], ["Ba", "2b", 0.5, 0.1569, 0.6138], ["Ba", "2b", 0.5, 0.4207, 0.9607], ["Ge", "2a", 0, 0.3256, 0.7518], ["Si", "2b", 0.5, 0.1742, 0.2118], ["S", "2a", 0, 0.1539, 0.6685], ["S", "2a", 0, 0.3478, 0.9954], ["S", "2b", 0.5, 0.1542, 0.9765], ["S", "2b", 0.5, 0.3389, 0.2894], ["S", "4c", 0.2469, 0.1003, 0.3036], ["S", "4c", 0.2659, 0.3944, 0.6524]], "relaxed_in": "r²SCAN+rVV10", "starting_structure": "a calculated one from the Materials Project"}, "ground_state": {"method": "r²SCAN+rVV10", "program": "dft", "energy_above_hull_meV_per_atom": 10, "magnetic_order": "none"}, "run_times": {"this_property": ["r²SCAN DFPT Raman tensors and χ⁽²⁾ with their ground state (28 atoms, 24 k-points, 72-point k-mesh for the density and further k-points of its own for the field's response): 31 min on 16 vCPUs (Intel Xeon)."]}}